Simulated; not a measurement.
{"formula": "Sr19Ca", "space_group": "P4/mmm", "property": "electric field gradients and quadrupole couplings", "method": {"name": "r²SCAN", "program": "dft", "known_error": "In our tests on 74 crystals, none a known magnet or with a U, 83 quadrupole couplings lay typically 10% from the measured ones, but small ones can be far off, and in four salts with nearly degenerate d orbitals Fe's Mössbauer splittings were mostly 1.6 to 3 times too large."}, "notes": ["The gradients are for atoms at rest. Vzz is the tensor's principal value of largest size. A coupling is the size of eQVzz/h, for the isotope's tabulated quadrupole moment Q (Stone, IAEA, INDC(NDS)-0833, 2021). A site's number counts its element's sites in the structure's order.", "The gradients are those of the magnetic state, whose order, uneven filling of the orbitals or slight distortion can give a site a gradient or an asymmetry that the structure's symmetry forbids. Where it makes a site's atoms differ, the largest is given. An NQR line leaves out the hyperfine field of that order, which would split it."], "caution": "Some of these results are doubtful; see the notes after them.", "values": {"sites": {"Sr1": {"Vzz_1e21_V_per_m2": 0.82, "asymmetry": 0.0, "isotope": "87Sr", "quadrupole_coupling_size_MHz": 6.03, "highest_NQR_line_MHz": 1.0}, "Sr2": {"Vzz_1e21_V_per_m2": null}, "Sr3": {"Vzz_1e21_V_per_m2": -0.23, "asymmetry": 0.0, "isotope": "87Sr", "quadrupole_coupling_size_MHz": 1.67, "highest_NQR_line_MHz": 0.279}, "Sr4": {"Vzz_1e21_V_per_m2": null}, "Sr5": {"Vzz_1e21_V_per_m2": null}, "Sr6": {"Vzz_1e21_V_per_m2": null}, "Sr7": {"Vzz_1e21_V_per_m2": -0.18, "asymmetry": 0.91, "isotope": "87Sr", "quadrupole_coupling_size_MHz": 1.34, "highest_NQR_line_MHz": 0.208}, "Sr8": {"Vzz_1e21_V_per_m2": -0.1, "asymmetry": 0.02, "isotope": "87Sr", "quadrupole_coupling_size_MHz": 0.727, "highest_NQR_line_MHz": 0.121}, "Ca": {"Vzz_1e21_V_per_m2": 0.16, "asymmetry": 0.0, "Vzz_axis": "along c", "isotope": "43Ca", "quadrupole_coupling_size_MHz": 0.153, "highest_NQR_line_MHz": 0.033}}}, "structure": {"cell": {"a": 6.093, "c": 30.387}, "sites": [["Sr", "1a", 0, 0, 0], ["Sr", "2e", 0, 0.5, 0.5], ["Sr", "2g", 0, 0, 0.1961], ["Sr", "2g", 0, 0, 0.3987], ["Sr", "2h", 0.5, 0.5, 0.1963], ["Sr", "2h", 0.5, 0.5, 0.3986], ["Sr", "4i", 0, 0.5, 0.0954], ["Sr", "4i", 0, 0.5, 0.2974], ["Ca", "1c", 0.5, 0.5, 0]], "relaxed_in": "r²SCAN", "starting_structure": "a guess, made by putting other elements into another crystal's structure, and relaxing or resizing it with learned potentials"}, "ground_state": {"method": "r²SCAN", "program": "dft", "energy_above_hull_meV_per_atom": 5, "magnetic_order": "ferromagnetic"}, "notes_on_the_results": {"notes": ["In 10²¹ V/m², Vzz comes out as −0.1 (asymmetry 0.09) at Sr2, −0.11 (asymmetry 0.00) at Sr4, +0.01 (asymmetry 0.00) at Sr5 and −0.12 (asymmetry 0.00) at Sr6. That isn't given as a value, since it changes much with the k-points.", "At Sr1, Sr3, Sr7 and Sr8, a coarser mesh of k-points may change the gradient by up to a quarter, or by 0.04 × 10²¹ V/m² where it is small.", "Where the asymmetry is near 1, Vzz's sign and axis say little.", "The remaining notes are on the crystal's structure and ground state.", "DFT often gives a metal weak moments that the real one lacks, so this one's may not be real."]}, "run_times": {"this_property": ["r²SCAN single point with electric field gradients, 2 runs (20 atoms, spin-polarised): 7.2 min (256 k-points) and 17 min (98 k-points) on 16 vCPUs (AMD EPYC)."]}}